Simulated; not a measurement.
{"formula": "Mn2Fe", "space_group": "I4/mmm", "property": "electric field gradients and quadrupole couplings", "method": {"name": "r²SCAN", "program": "dft", "known_error": "In our tests on 74 crystals, none a known magnet or with a U, 83 quadrupole couplings lay typically 10% from the measured ones, but small ones can be far off, and in four salts with nearly degenerate d orbitals Fe's Mössbauer splittings were mostly 1.6 to 3 times too large."}, "notes": ["The gradients are for atoms at rest. Vzz is the tensor's principal value of largest size. A coupling is the size of eQVzz/h, for the isotope's tabulated quadrupole moment Q (Stone, IAEA, INDC(NDS)-0833, 2021).", "The gradients are those of the magnetic state, whose order, uneven filling of the orbitals or slight distortion can give a site a gradient or an asymmetry that the structure's symmetry forbids. Where it makes a site's atoms differ, the largest is given. An NQR line leaves out the hyperfine field of that order, which would split it.", "The remaining notes are on the crystal's structure and ground state.", "r²SCAN puts the magnetic metals Cr, Fe and Co too low in energy beside many of their compounds, so one that has been made can seem unstable, most of all where that element is among its competing phases.", "r²SCAN can give a metal moments that are too large, or that the real one lacks, and can choose the wrong order.", "r²SCAN's large moments on Mn made several metals' volumes over 5% too large in our tests."], "caution": "Some of these results are doubtful; see the notes after them.", "structure": {"cell": {"a": 2.974, "c": 8.809}, "sites": [["Mn", "4e", 0, 0, 0.3323], ["Fe", "2a", 0, 0, 0]], "relaxed_in": "r²SCAN", "starting_structure": "a calculated one from the Alexandria database"}, "values": {"sites": {"Mn": {"Vzz_1e21_V_per_m2": -0.88, "asymmetry": 0.01, "Vzz_axis": "along c", "isotope": "55Mn", "quadrupole_coupling_size_MHz": 6.99, "highest_NQR_line_MHz": 2.1}, "Fe": {"Vzz_1e21_V_per_m2": 2.01, "asymmetry": 0.02}}}, "ground_state": {"method": "r²SCAN", "program": "dft", "energy_above_hull_meV_per_atom": 50, "magnetic_order": "antiferromagnetic"}, "notes_on_the_results": {"notes": ["By Löwdin's projections, Mn's d orbitals hold 5.74 electrons, and dxy + dx²−y² − (dxz + dyz)/2 − dz² is +0.05, with z along the axis of Vzz. These counts move charge from anions to cations, so they compare only between sites with like neighbours, and to about 0.03 electron. A positive imbalance makes Vzz more positive, but uneven p orbitals, which aren't counted, often outweigh it.", "At Fe, a coarser mesh of k-points may change the gradient by up to a quarter, or by 0.04 × 10²¹ V/m² where it is small.", "The remaining notes are on the crystal's structure and ground state.", "The crystal's relaxation moved far from the starting structure.", "The crystal's relaxation began in space group C2/m with 6 atoms in the primitive cell, and ended within 0.03 Å of the higher symmetry of space group I4/mmm."]}, "run_times": {"this_property": ["r²SCAN single point with electric field gradients, 2 runs (12 atoms, spin-polarised): 35 s (528 k-points) and 59 s (1,188 k-points) on 16 vCPUs (AMD EPYC).", "r²SCAN single point (12 atoms, 576 k-points, spin-polarised): 45 s on 16 vCPUs (AMD EPYC).", "Together these used 37 vCPU-minutes."]}}